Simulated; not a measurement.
{"material": "InTaS2", "space_group": "P6_3/mmc (194)", "method": "Plane-wave PAW DFT in our DFT code, on a perfect, fully ordered crystal, which may really be disordered, or stable only at another pressure or temperature. The main method, r²SCAN, relaxed it at 0 K within its space group, and searched its primitive cell for a lower electronic or magnetic state. Its Fermi surface is in r²SCAN, PBEsol, LAK (the meta-GGA of Lebeda, Aschebrock and Kümmel), HSE06 and r²SCAN with spin–orbit coupling, all from that structure and any moments, with no further search. Spin–orbit coupling is left out unless it's named. The interpolated bands were cut into sheets at a row of energies, for a thermal mean at 295 K, and Chambers's formula was summed over the electrons' semiclassical orbits on them, without magnetic breakdown. Except in any section on phonons, the scattering isn't calculated. Every state is assumed to have either the same mean free path λ or the same relaxation time, whose size then cancels from the weak-field Hall coefficient.", "definitions": "The Hall tensor R is that of E = (R B) × J, and is negative for electrons. Its mean is a third of its trace. The Hall density is 1/|eR|, from that mean, and counts the carriers only for a single round pocket. ρλ is the resistivity times an equal path, and its mean is that of the mean conductivity. The Hall mobility is the size of the mean R over the mean resistivity, so in an anisotropic metal it mixes directions. It's left out where the anisotropy is extreme, or puts it above the mobility for every choice of axes. The ballistic conductance is per area of the named plane. x lies along a, y in the plane of a and b, and z at right angles to both.", "tests": "Our tests, as shares of a Hall tensor's largest component (or of 0.5e-10 m³/C, if that is more), for assumed scattering: in the main method, finer meshes and sheets moved about 4,000 metals' tensors at 0 K by a median 0.3%, about one in 100 by over 10%, and the worst by 56%. Our own sum over the triangles stands in for the orbits where the usual sheets failed, where ρλ differs over tenfold between directions, or where the tensors at 0 and 295 K lie very far apart. In PBEsol, VASP with BoltzTraP2 repeated 131 cells of up to 8 atoms within a median 2.5% for equal paths and 5% for equal times, though a tenth were over about 20% off, and the worst 73%. The finer settings moved the mean transverse magnetoresistance at 100 T nm by a median 0.3% of itself and up to 20%, where it's over 0.001%. HSE06's k-mesh is twice as coarse as the others', and neither it nor the phonons' meshes were tested.", "lab_check": "Our Hall coefficients missed their lab check, which was fixed beforehand for equal paths. In 15 nonmagnetic compounds at room temperature, two of them silicides and none an aluminide, the main method's differed from the measured ones by a median 59%, with one sign wrong, and 5 of 14 elements' signs were wrong too. For equal times the compounds' differed by 57%, with no sign wrong. With the phonons' own scattering they differed by 39%, with no sign wrong, in the 14 that gave a value. Most of the measurements are of films or were read off figures, and three doubtful ones were left out. Other studies of three of our worst misses, which we looked for only afterwards, differ from those used by up to tenfold and lie nearer to ours, so these figures may overstate our errors up to twofold.", "series": ["Crystals in P6_3/mmc with 4 S, 2 Ta and 2 X in the primitive cell: Hall coefficients"], "doubts": ["Dispersion may matter to its structure, and was left out, so any weakly bound layers or chains may lie too far apart.", "Some of these results are doubtful; see the notes after them."], "with_the_phonons'_scattering": "Its phonons weren't calculated, so its stability is unchecked too.", "Hall_coefficient_at_295_K_for_assumed_scattering_1e-10_m3_C": {"r²SCAN": {"equal_mean_free_paths": {"field along a": 4.28, "field along c": -2.01, "mean": 2.18}, "equal_relaxation_times": {"field along a": 1.07, "field along c": -2.08, "mean": 0.019}}, "PBEsol": {"equal_mean_free_paths": {"field along a": 4.24, "field along c": -3.75, "mean": 1.58}, "equal_relaxation_times": {"field along a": 1.63, "field along c": -3.03, "mean": 0.075}}, "LAK": {"equal_mean_free_paths": {"field along a": 4.41, "field along c": -0.608, "mean": 2.74}, "equal_relaxation_times": {"field along a": 0.731, "field along c": -1.83, "mean": -0.122}}, "HSE06": {"equal_mean_free_paths": {"field along a": 4.37, "field along c": -2.59, "mean": 2.05}, "equal_relaxation_times": {"field along a": 1.31, "field along c": -2.54, "mean": 0.03}}, "r²SCAN with spin–orbit coupling": {"equal_mean_free_paths": {"field along a": 3.8, "field along c": -2.54, "mean": 1.69}, "equal_relaxation_times": {"field along a": 1.16, "field along c": -2.55, "mean": -0.075}}}, "its_mean_for_equal_paths": {"sign": "All 5 methods with a value have it positive, though they share that assumption.", "range_across_methods_1e-10_m3_C": 1.16, "as_percent_of_their_mean_size": 57.0, "equal_times_give_the_opposite_sign_in": ["LAK", "r²SCAN with spin–orbit coupling"]}, "from_that_mean": {"r²SCAN": {"sign": "as of holes", "Hall_density_1e22_per_cm3": 2.86, "Hall_density_per_atom": 0.589, "Hall_mobility_for_each_nm_of_path_cm2_V_s": 1.0}, "PBEsol": {"sign": "as of holes", "Hall_density_1e22_per_cm3": 3.95, "Hall_density_per_atom": 0.813, "Hall_mobility_for_each_nm_of_path_cm2_V_s": 0.692}, "HSE06": {"sign": "as of holes", "Hall_density_1e22_per_cm3": 3.04, "Hall_density_per_atom": 0.626, "Hall_mobility_for_each_nm_of_path_cm2_V_s": 0.932}}, "by_band_in_r²SCAN_for_equal_paths": {"about": "The bands near the Fermi level, upwards in energy, but for those with next to no part. Two that a screw axis sticks together on a face of the zone count as one.", "bands": [{"percent_of_the_conductivity": 50.4, "part_of_the_mean_Hall_coefficient_1e-10_m3_C": 5.67}, {"percent_of_the_conductivity": 49.6, "part_of_the_mean_Hall_coefficient_1e-10_m3_C": -3.48}]}, "magnetoresistance": {"about": "The rise of the resistivity in a field, in % and to no finer than 0.001, for equal paths. It depends only on the field times the path. A mean is over fields and currents along x, y and z. These values have no lab check.", "transverse_mean": {"r²SCAN": {"100 T nm": 1.5, "1000 T nm": 31.0}, "PBEsol": {"100 T nm": 1.7, "1000 T nm": 34.0}, "LAK": {"100 T nm": 1.4, "1000 T nm": 29.0}, "HSE06": {"100 T nm": 1.5, "1000 T nm": 30.0}, "r²SCAN with spin–orbit coupling": {"100 T nm": 1.4, "1000 T nm": 37.0}}, "longitudinal_mean": {"r²SCAN": {"100 T nm": 0.41, "1000 T nm": 7.5}, "PBEsol": {"100 T nm": 0.51, "1000 T nm": 8.6}, "LAK": {"100 T nm": 0.36, "1000 T nm": 6.4}, "HSE06": {"100 T nm": 0.39, "1000 T nm": 7.0}, "r²SCAN with spin–orbit coupling": {"100 T nm": 0.28, "1000 T nm": 3.7}}, "in_r²SCAN_at_100_T_nm": {"field along x": {"current along x": 0.4, "current along y": 0.83, "current along z": 0.99}, "field along y": {"current along x": 0.84, "current along y": 0.38, "current along z": 0.99}, "field along z": {"current along x": 2.7, "current along y": 2.7, "current along z": 0.46}}}, "Fermi_surface": {"r²SCAN": {"rho_lambda_1e-16_ohm_m2": {"along a": 18.2, "along c": 36.6, "mean": 21.8}, "mean_speed_1e5_m_s": 5.17, "ballistic_conductance_1e15_S_m2": {"(0001)": 0.215, "(10-10)": 0.375, "(11-20)": 0.37, "(10-11)": 0.379}}, "PBEsol": {"rho_lambda_1e-16_ohm_m2": {"along a": 19.4, "along c": 35.3, "mean": 22.8}, "mean_speed_1e5_m_s": 4.77, "ballistic_conductance_1e15_S_m2": {"(0001)": 0.216, "(10-10)": 0.353, "(11-20)": 0.349, "(10-11)": 0.357}}, "LAK": {"rho_lambda_1e-16_ohm_m2": {"along a": 16.9, "along c": 38.6, "mean": 20.8}, "mean_speed_1e5_m_s": 5.49, "ballistic_conductance_1e15_S_m2": {"(0001)": 0.209, "(10-10)": 0.4, "(11-20)": 0.394, "(10-11)": 0.403}}, "HSE06": {"rho_lambda_1e-16_ohm_m2": {"along a": 18.3, "along c": 37.3, "mean": 22.0}, "mean_speed_1e5_m_s": 5.8, "ballistic_conductance_1e15_S_m2": {"(0001)": 0.21, "(10-10)": 0.373, "(11-20)": 0.367, "(10-11)": 0.377}}, "r²SCAN with spin–orbit coupling": {"rho_lambda_1e-16_ohm_m2": {"along a": 17.7, "along c": 46.4, "mean": 22.3}, "mean_speed_1e5_m_s": 5.01, "ballistic_conductance_1e15_S_m2": {"(0001)": 0.161, "(10-10)": 0.377, "(11-20)": 0.372, "(10-11)": 0.38}}}, "at_0_K": {"Hall_coefficient_1e-10_m3_C": {"r²SCAN": {"equal_mean_free_paths": {"field along a": 4.21, "field along c": -3.55, "mean": 1.62}, "equal_relaxation_times": {"field along a": 1.24, "field along c": -3.63, "mean": -0.38}}}, "largest_change_of_a_component_with_finer_meshes_and_sheets_in_r²SCAN": {"equal_mean_free_paths": {"1e-10_m3_C": 0.003, "percent_of_the_largest_component": 0.1}, "equal_relaxation_times": {"1e-10_m3_C": 0.015, "percent_of_the_largest_component": 0.4}}}, "second_code": {"method": "VASP 6.6.1's PBEsol bands on the same structure, interpolated by BoltzTraP2 and summed at 295 K by our own code. That interpolation converges slowly where bands cross, so its values on a coarser mesh are given too.", "Hall_coefficient_1e-10_m3_C_from_2178_distinct_k_points": {"equal_mean_free_paths": {"field along a": 4.05, "field along c": -2.98, "mean": 1.71}, "equal_relaxation_times": {"field along a": 1.22, "field along c": -3.1, "mean": -0.222}}, "Hall_coefficient_1e-10_m3_C_from_1040_distinct_k_points": {"equal_mean_free_paths": {"field along a": 4.6, "field along c": -2.87, "mean": 2.11}, "equal_relaxation_times": {"field along a": 1.97, "field along c": -2.66, "mean": 0.427}}, "largest_difference_from_dft's_PBEsol_as_percent_of_its_largest_component": {"equal_mean_free_paths": 18.0, "equal_relaxation_times": 14.0}}, "copper_calculated_likewise": {"Hall_coefficient_at_295_K_1e-10_m3_C": {"with_the_phonons'_scattering": {"r²SCAN": -0.399, "PBEsol": -0.389, "RPBE": -0.477}, "equal_mean_free_paths": {"r²SCAN": -0.357, "PBEsol": -0.358, "LAK": -0.35, "HSE06": -0.375}, "equal_relaxation_times": {"r²SCAN": -0.452, "PBEsol": -0.453, "LAK": -0.444, "HSE06": -0.472}}, "transverse_magnetoresistance_at_100_T_nm_percent": {"r²SCAN": 0.027, "PBEsol": 0.027, "LAK": 0.027, "HSE06": 0.028}}, "structure_in_r²SCAN": {"conventional_cell": {"lengths_A": [3.3323, 3.3323, 17.1207], "angles_deg": [90.0, 90.0, 120.0]}, "primitive_vectors_A": [[3.3323, 0.0, 0.0], [-1.6662, 2.8859, 0.0], [0.0, 0.0, 17.1207]], "fractional_sites": [["In", 0.0, 0.0, 0.0], ["In", 0.0, 0.0, 0.5], ["Ta", 0.0, 0.0, 0.25], ["Ta", 0.0, 0.0, 0.75], ["S", 0.3333, 0.6667, 0.159], ["S", 0.6667, 0.3333, 0.659], ["S", 0.6667, 0.3333, 0.841], ["S", 0.3333, 0.6667, 0.341]]}, "notes_on_the_results": {"doubts": ["In r²SCAN its bands' parts of the mean Hall coefficient for equal paths nearly cancel, so unequal scattering could change even its sign.", "In r²SCAN its ρλ differs 2-fold between directions, so a polycrystal's Hall coefficient can lie far from this mean."]}, "run_times": ["r²SCAN relaxation of the crystal, with a search for lower electronic states, in our DFT code (8 atoms): 49 s on 32 vCPUs (AMD EPYC).", "r²SCAN Fermi sheets at 295 K, with their orbits in a magnetic field, in our DFT code (8 atoms): 110 s on 16 vCPUs (Intel Xeon).", "r²SCAN Fermi sheets at 0 K, with their orbits in a magnetic field, in our DFT code, 2 runs (8 atoms): 16 to 50 s each on 16 vCPUs (AMD EPYC, Intel Xeon).", "PBEsol Fermi sheets at 295 K, with their orbits in a magnetic field, in our DFT code (8 atoms): 66 s on 16 vCPUs (Intel Xeon).", "LAK Fermi sheets at 295 K, with their orbits in a magnetic field, in our DFT code (8 atoms): 75 s on 16 vCPUs (Intel Xeon).", "HSE06 Fermi sheets at 295 K, with their orbits in a magnetic field, in our DFT code (8 atoms): 126 s on 16 vCPUs (Intel Xeon).", "r²SCAN with spin–orbit coupling Fermi sheets at 295 K, with their orbits in a magnetic field, in our DFT code (8 atoms): 233 s on 16 vCPUs (Intel Xeon)."]}